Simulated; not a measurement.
{"formula": "ZrCuIn2", "space_group": "P4/mmm", "property": "electric field gradients and quadrupole couplings", "method": {"name": "r²SCAN", "program": "dft", "known_error": "In our tests on 74 crystals, 83 quadrupole couplings of various elements lay typically 10% from the measured ones, and within 25% four times in five, though small ones can be far off."}, "notes": ["The gradients are for atoms at rest. Vzz is the tensor's principal value of largest size. A coupling is the size of eQVzz/h, for the isotope's tabulated quadrupole moment Q (Stone, IAEA, INDC(NDS)-0833, 2021).", "Spin–orbit coupling is left out, which can move the gradients at and beside In. In our tests it moved some heavy elements' by next to nothing, and Bi's in Bi₂Se₃ by over half."], "caution": "Some of these results are doubtful; see the notes after them.", "values": {"sites": {"Zr": {"Vzz_1e21_V_per_m2": 1.07, "asymmetry": 0.0, "isotope": "91Zr", "quadrupole_coupling_size_MHz": 4.56, "highest_NQR_line_MHz": 1.37}, "Cu": {"Vzz_1e21_V_per_m2": 2.41, "asymmetry": 0.0, "Vzz_axis": "along c", "isotope": "63Cu", "quadrupole_coupling_size_MHz": 12.8, "highest_NQR_line_MHz": 6.42}, "In": {"Vzz_1e21_V_per_m2": 15.0, "asymmetry": 0.31, "isotope": "115In", "quadrupole_coupling_size_MHz": 280, "highest_NQR_line_MHz": 46.2}}}, "structure": {"cell": {"a": 4.299, "c": 4.196}, "sites": [["Zr", "1a", 0, 0, 0], ["Cu", "1c", 0.5, 0.5, 0], ["In", "2e", 0, 0.5, 0.5]], "relaxed_in": "r²SCAN", "starting_structure": "a calculated one from the Alexandria database"}, "ground_state": {"method": "r²SCAN", "program": "dft", "energy_above_hull_meV_per_atom": 40, "magnetic_order": "none"}, "notes_on_the_results": {"notes": ["By Löwdin's projections, Cu's d orbitals hold 9.74 electrons, and dxy + dx²−y² − (dxz + dyz)/2 − dz² is −0.03, with z along the axis of Vzz. These counts move charge from anions to cations, so they compare only between sites with like neighbours, and to about 0.03 electron. A positive imbalance makes Vzz more positive, but uneven p orbitals, which aren't counted, often outweigh it.", "At Zr and In, a coarser mesh of k-points may change the gradient by up to a quarter, or by 0.04 × 10²¹ V/m² where it is small."]}, "run_times": {"this_property": ["r²SCAN single point with electric field gradients (4 atoms, 12,996 k-points): 14 s on 16 vCPUs (AMD EPYC).", "r²SCAN single point with electric field gradients (4 atoms, 5,096 k-points): 26 s on 4 vCPUs (AMD EPYC).", "r²SCAN single point (4 atoms, 2,662 k-points): 24 s on 4 vCPUs (AMD EPYC).", "Together these used 7.1 vCPU-minutes."]}}